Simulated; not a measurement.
{"formula": "C16H18N2O9", "space_group": "P1", "property": "refractive index and optical absorption", "method": {"name": "r²SCAN+rVV10 by independent particles, moved to HSE06's gap, without excitons, local fields, phonons or spin–orbit coupling", "program": "dft", "known_error": "In our tests on three crystals of molecules or rare-gas atoms the refractive index was 6 to 9% too high, partly because their relaxed cells are denser than the measured ones."}, "notes": ["Local fields, which are strong in a molecule or a molecular ion, would lower the index most along its bonds, and can halve the birefringence, though they hardly changed a carbonate's.", "The onsets rest on HSE06's gap, which is too narrow in such crystals, and leave out excitons, which lower a real edge and so take back much of that error, or reverse it. In our two tests, that gap lay 0.3 and 0.4 eV above the measured edge of absorption.", "Coordinates of k are in the reciprocal axes of the conventional cell.", "The remaining notes are on the crystal's structure and ground state.", "In a crystal of molecules, the gap in r²SCAN+rVV10 was typically 35 to 45% narrower than by G₀W₀ in our tests."], "values": {"refractive_index_at_long_wavelengths": 1.75, "electronic_permittivity": 3.07, "refractive_index_at_589_nm": 1.8, "refractive_index_at_589_nm_by_polarisation": {"at 24° from a": 1.5, "at 15° from c": 1.89, "at 33° from b": 1.97}, "birefringence_at_long_wavelengths": 0.411, "birefringence_at_589_nm": 0.464, "abbe_number": 22, "onset_of_direct_absorption_at_1_per_μm_eV": 4.43, "onset_above_band_gap_eV": 0.79, "onset_of_direct_absorption_at_10_per_μm_eV": 4.58, "direct_absorption_at_589_nm_per_μm": 0, "efficiency_of_an_ideal_solar_cell_0.5_μm_thick_by_direct_absorption_percent": 0.0}, "structure": {"cell": {"a": 3.649, "b": 9.954, "c": 11.194, "alpha": 86.25, "beta": 80.11, "gamma": 83.62}, "sites": [["C", "1a", 0, 0, 0], ["C", "1a", 0.0289, 0.1307, 0.3995], ["C", "1a", 0.0626, 0.9299, 0.1076], ["C", "1a", 0.1498, 0.9443, 0.8892], ["C", "1a", 0.2667, 0.8027, 0.1046], ["C", "1a", 0.331, 0.5008, 0.5536], ["C", "1a", 0.3546, 0.7335, 0.221], ["C", "1a", 0.3522, 0.8171, 0.8856], ["C", "1a", 0.4053, 0.7455, 0.9937], ["C", "1a", 0.5282, 0.7615, 0.7672], ["C", "1a", 0.6156, 0.2947, 0.572], ["C", "1a", 0.6767, 0.3385, 0.4491], ["C", "1a", 0.7548, 0.1669, 0.611], ["C", "1a", 0.7872, 0.1363, 0.9997], ["C", "1a", 0.8866, 0.2577, 0.3603], ["C", "1a", 0.9619, 0.086, 0.5221], ["H", "1a", 0.0804, -0.0137, 0.5487], ["H", "1a", 0.112, 1.0013, 0.8057], ["H", "1a", 0.2002, 0.0641, 0.3346], ["H", "1a", 0.1584, 0.5935, 0.5768], ["H", "1a", 0.198, 0.4351, 0.0175], ["H", "1a", 0.2993, 0.4043, 0.7259], ["H", "1a", 0.3288, 0.487, 0.1346], ["H", "1a", 0.4761, 0.5278, 0.363], ["H", "1a", 0.5687, 0.6476, 0.9914], ["H", "1a", 0.5061, 0.2747, 0.1003], ["H", "1a", 0.6016, 0.8016, 0.5927], ["H", "1a", 0.595, 0.765, 0.4132], ["H", "1a", 0.7044, 0.1341, 0.7061], ["H", "1a", 0.8951, 0.3644, 0.8866], ["H", "1a", 0.895, 0.5191, 0.8456], ["H", "1a", 0.9373, 0.2928, 0.2659], ["H", "1a", 0.9961, 0.7816, 0.4267], ["H", "1a", 0.9537, 0.9739, 0.194], ["O", "1a", 0.0521, 0.4397, 0.8713], ["O", "1a", 0.3445, 0.8098, 0.308], ["O", "1a", 0.2678, 0.4077, 0.0968], ["O", "1a", 0.438, 0.6074, 0.2256], ["O", "1a", 0.4603, 0.8403, 0.6736], ["O", "1a", 0.6478, 0.1796, 0.1076], ["O", "1a", 0.7263, 0.6531, 0.7577], ["O", "1a", 0.7684, 0.7484, 0.4736], ["O", "1a", 0.7499, 0.2015, 0.9044], ["N", "1a", 0.4009, 0.4002, 0.6336], ["N", "1a", 0.492, 0.4674, 0.4424]], "relaxed_in": "r²SCAN+rVV10", "starting_structure": "a measured one from the Crystallography Open Database"}, "ground_state": {"method": "r²SCAN+rVV10", "program": "dft", "energy_above_hull_meV_per_atom": 142, "magnetic_order": "none"}, "notes_on_the_results": {"notes": ["Every transition is moved up by 0.75 eV, which makes the least direct gap 3.86 eV, as in HSE06. The band gap in HSE06 is 3.64 eV, and without phonons nothing is absorbed between the two.", "The transition across r²SCAN+rVV10's least direct gap, at the zone-boundary point k = (0, 0, 0.5), is weak: its Kane energy 2|p|²/m is 0.01 eV, as a mean over polarisations. The first transition at that point whose mean Kane energy is 1 eV or more lies 1.37 eV higher.", "Direct absorption that is under 1 per μm, but can still matter in a thick piece, begins at the least direct gap of 3.86 eV.", "Some polarisation reaches 1 per μm at 4.40 eV, and at 4.65 eV all of them do, a spread of 0.25 eV. The first polarisation lies at 50° from b and the last at 38° from a, 82° apart.", "Up to 11 eV, the mean ε₂, smoothed by 0.1 eV, has 5 peaks, of which the lowest in energy and the most prominent are 7.3 at 5.2 eV, 3.9 at 6.5 eV, 0.70 at 7.6 eV and 1.8 at 9.1 eV.", "The remaining notes are on the crystal's structure and ground state.", "Its volume ends 8% smaller than in the measured structure from which it began. The calculation leaves out thermal and zero-point expansion."]}, "run_times": {"this_property": ["HSE06 single point with band energies (45 atoms, 24 k-points, bands at 5 k-points): 46 s on 16 vCPUs (AMD EPYC).", "r²SCAN+rVV10 single point with independent-particle optics (45 atoms, 48 k-points, 175 bands, k·p interpolation between the k-points): 51 s on 16 vCPUs (AMD EPYC).", "r²SCAN+rVV10 single point with independent-particle optics (45 atoms, 48 k-points, 1 k-point for the optics, 62 empty bands): 38 s on 16 vCPUs (AMD EPYC).", "Together these used 36 vCPU-minutes."]}}